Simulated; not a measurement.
{"material": "amorphous P₀.₇Ga₀.₃O₁.₈₉N₀.₂₁ on 4H-SiC", "family": "amorphous insulators on GaN and silicon carbide", "design": {"channel": "4H-SiC", "host": "P", "guest": "Ga", "share": 0.3, "nitrogen": 0.1}, "what": "one cell of amorphous P₀.₇Ga₀.₃O₁.₈₉N₀.₂₁", "formula": "Ga11N7O71P26", "method": "Quenched from the melt with the learned potential PET-MAD, which also gave the vibrations, and relaxed with its cell in r²SCAN (our DFT code). The gap with vibrations is from one snapshot, so its difference from the gap at rest is noisy. A gap is at Γ. It passes over one filled level for every 20 anions, and up to as many empty ones that are spread over fewer than ten atoms. The optical permittivity is from r²SCAN in VASP.", "check_against_measurements": {"summary": "Barriers for holes were compared with 18 photoemission values from three groups, mostly of simple oxides on GaN. A change of insulator within one group's values was 0.63 eV off, against 1.03 eV for predicting no change, but among the metal oxides alone it was hardly better than predicting no change. Barriers for electrons failed the same check (1.6 eV off, no better than no change), and oxynitrides, the interface's own dipole and the other properties are unchecked.", "properties": {"barrier for holes": {"bar": "missed, with an error in a change of 0.63 eV, where 0.5 was allowed and predicting no change gives 1.03", "least_change_taken_as_resolved": "0.65 eV"}}, "failed": {"barrier for electrons": "an error in a change of 1.63 eV, against a bar of 0.50 and 1.60 for predicting no change"}}, "known_limit": "Against 12 measured cases on GaN and SiC, ten of this method's conduction edges were within about 0.8 eV, as often high as low. MgO's was about 3 eV too low, and that of an oxide of Al and Ti 1.5 eV too high. So a change in the barrier for electrons between insulators was no better than predicting none.", "caveats": ["By our own rule, a cell is partly crystallised if its cations' strongest Bragg peak is over half a perfect crystal's. Glassy ones have 0.15 to 0.4 of it, and some lie between.", "The hybrid's gaps of these glasses can miss those of real films by about 2 eV either way. Silica's is 9.9 eV against a measured 8.9 (Afanas'ev and Stesmans, 2000), and MgO's barriers on GaN are 2.3 eV for holes and 0.1 for electrons, against a measured 1.2 and 2.8 (Supardan and colleagues, 2019)."], "quench_ps": 13.8, "partly_crystallised": false, "density_g_cm3": 2.253, "optical_permittivity_zz": 2.057, "gap_ev": {"r2scan": 4.21, "hse06": 5.328, "dielectric_dependent_pbe0": 8.49, "dielectric_dependent_pbe0_with_vibrations": 8.07}, "cations": {"Ga": {"anions_around": 4.091, "median_bond_angstrom": 1.838}, "P": {"anions_around": 4.0, "median_bond_angstrom": 1.547}}, "largest_force_left_ev_angstrom": 0.028, "structure_from_learned_potential": {"lattice_angstrom": [[12.751, 0.0, 0.0], [0.0, 12.751, 0.0], [0.0, 0.0, 12.751]], "sites_fractional": [["O", 0.6464, 0.8837, 0.266], ["Ga", 0.9611, 0.3106, 0.6654], ["Ga", 0.6956, 0.553, 0.6826], ["Ga", 0.1723, 0.362, 0.9909], ["P", 0.8601, 0.1352, 0.677], ["O", 0.1396, 0.0669, 0.1778], ["O", 0.4943, 0.6745, 0.5456], ["O", 0.1093, 0.2421, 0.2649], ["P", 0.5875, 0.9482, 0.9376], ["O", 0.2553, 0.8921, 0.509], ["O", 0.4008, 0.6499, 0.0892], ["O", 0.8071, 0.2407, 0.4334], ["P", 0.3434, 0.7566, 0.1413], ["O", 0.9975, 0.4891, 0.8379], ["O", 0.4284, 0.5774, 0.6793], ["O", 0.1802, 0.1762, 0.723], ["O", 0.5611, 0.1069, 0.7114], ["O", 0.2537, 0.7247, 0.2035], ["O", 0.1984, 0.8724, 0.8845], ["Ga", 0.5918, 0.7355, 0.8243], ["O", 0.5811, 0.9289, 0.0558], ["P", 0.9541, 0.4056, 0.9218], ["Ga", 0.5667, 0.8302, 0.1561], ["P", 0.2262, 0.8076, 0.5878], ["O", 0.8703, 0.8332, 0.0572], ["O", 0.1894, 0.4599, 0.8714], ["O", 0.0977, 0.0425, 0.593], ["O", 0.2804, 0.0209, 0.9838], ["O", 0.5935, 0.5058, 0.5914], ["Ga", 0.3437, 0.001, 0.4942], ["O", 0.9882, 0.9492, 0.1743], ["P", 0.9802, 0.2663, 0.2418], ["P", 0.3857, 0.3069, 0.8823], ["O", 0.6666, 0.4356, 0.9382], ["O", 0.3784, 0.2356, 0.3998], ["O", 0.9823, 0.2912, 0.5225], ["N", 0.8491, 0.3588, 0.8857], ["P", 0.8876, 0.509, 0.5583], ["O", 0.4204, 0.4886, 0.4917], ["P", 0.7514, 0.9387, 0.2761], ["O", 0.4351, 0.8084, 0.2037], ["P", 0.8778, 0.8978, 0.15], ["O", 0.423, 0.1918, 0.8845], ["P", 0.3908, 0.1462, 0.3076], ["P", 0.899, 0.3164, 0.4388], ["N", 0.1376, 0.583, 0.7187], ["O", 0.1043, 0.3773, 0.7139], ["O", 0.6462, 0.051, 0.922], ["N", 0.3162, 0.7383, 0.6264], ["P", 0.0896, 0.1019, 0.6904], ["P", 0.5348, 0.1014, 0.5923], ["O", 0.8477, 0.4284, 0.4744], ["O", 0.4767, 0.9581, 0.8904], ["O", 0.2798, 0.1258, 0.5284], ["O", 0.7662, 0.009, 0.3672], ["O", 0.5611, 0.3199, 0.0707], ["P", 0.4852, 0.5458, 0.5655], ["O", 0.9462, 0.4772, 0.0222], ["O", 0.4572, 0.0067, 0.5809], ["O", 0.4842, 0.3829, 0.8957], ["O", 0.0398, 0.3229, 0.9344], ["O", 0.8524, 0.0735, 0.5743], ["O", 0.7983, 0.5826, 0.5839], ["N", 0.9504, 0.3408, 0.3323], ["O", 0.4515, 0.2061, 0.5836], ["O", 0.5268, 0.5138, 0.0446], ["O", 0.3439, 0.3338, 0.7738], ["O", 0.1815, 0.2335, 0.0803], ["P", 0.1795, 0.1847, 0.1853], ["P", 0.3491, 0.2219, 0.5189], ["P", 0.7325, 0.3682, 0.8504], ["N", 0.9818, 0.1645, 0.7145], ["O", 0.8447, 0.8522, 0.2644], ["O", 0.9319, 0.1658, 0.2155], ["O", 0.675, 0.2636, 0.8503], ["O", 0.2869, 0.174, 0.2389], ["O", 0.9888, 0.341, 0.1431], ["Ga", 0.0836, 0.6245, 0.5984], ["P", 0.5613, 0.4035, 0.9946], ["P", 0.1981, 0.9396, 0.782], ["P", 0.1119, 0.4856, 0.7848], ["O", 0.2892, 0.3161, 0.5601], ["O", 0.4839, 0.1612, 0.2451], ["O", 0.7888, 0.9882, 0.1658], ["O", 0.0213, 0.0643, 0.0093], ["O", 0.5931, 0.6951, 0.0992], ["N", 0.3244, 0.8263, 0.037], ["O", 0.4875, 0.7672, 0.7264], ["O", 0.1323, 0.7469, 0.5439], ["O", 0.8199, 0.2488, 0.6664], ["O", 0.1409, 0.911, 0.0672], ["O", 0.133, 0.4585, 0.0904], ["P", 0.0181, 0.4632, 0.1279], ["Ga", 0.6702, 0.1283, 0.8044], ["Ga", 0.3775, 0.0569, 0.8798], ["P", 0.4274, 0.7001, 0.6497], ["O", 0.301, 0.9971, 0.7674], ["O", 0.6912, 0.657, 0.7724], ["O", 0.1758, 0.8621, 0.6921], ["O", 0.641, 0.8569, 0.8812], ["N", 0.6167, 0.1114, 0.5079], ["O", 0.7152, 0.4271, 0.7496], ["O", 0.3693, 0.0385, 0.3568], ["P", 0.0659, 0.0074, 0.0962], ["Ga", 0.7523, 0.114, 0.4747], ["O", 0.5067, 0.6669, 0.9224], ["O", 0.3132, 0.3301, 0.9722], ["Ga", 0.2298, 0.3056, 0.6916], ["O", 0.1033, 0.0146, 0.7891], ["P", 0.5097, 0.6361, 0.0363], ["P", 0.2451, 0.9066, 0.9996], ["O", 0.7982, 0.0782, 0.763], ["O", 0.9195, 0.4496, 0.6569], ["O", 0.9891, 0.5376, 0.2082], ["O", 0.9813, 0.5724, 0.5147]]}, "structure_after_r2scan": {"lattice_angstrom": [[12.744, -0.342, -0.43], [-0.342, 12.539, -0.381], [-0.43, -0.381, 12.98]], "sites_fractional": [["O", 0.6541, 0.8825, 0.2581], ["Ga", 0.9602, 0.3098, 0.6675], ["Ga", 0.685, 0.5466, 0.6829], ["Ga", 0.1808, 0.3724, 0.997], ["P", 0.8533, 0.1312, 0.6784], ["O", 0.1476, 0.0721, 0.1705], ["O", 0.4961, 0.6782, 0.557], ["O", 0.1249, 0.2545, 0.2597], ["P", 0.5873, 0.9539, 0.9393], ["O", 0.2234, 0.8965, 0.5026], ["O", 0.4109, 0.6444, 0.06], ["O", 0.8234, 0.2203, 0.4216], ["P", 0.3443, 0.7432, 0.1139], ["O", 0.0052, 0.4928, 0.8462], ["O", 0.3882, 0.5815, 0.6518], ["O", 0.1762, 0.1789, 0.7262], ["O", 0.5555, 0.0994, 0.7023], ["O", 0.2642, 0.6967, 0.1746], ["O", 0.1782, 0.8722, 0.8758], ["Ga", 0.5971, 0.7276, 0.8254], ["O", 0.5839, 0.9501, 0.0569], ["P", 0.9622, 0.4101, 0.9257], ["Ga", 0.5656, 0.8438, 0.1437], ["P", 0.2195, 0.8103, 0.5798], ["O", 0.8627, 0.8248, 0.0544], ["O", 0.1975, 0.4722, 0.8847], ["O", 0.0811, 0.0424, 0.5895], ["O", 0.2848, 0.011, 0.9905], ["O", 0.5606, 0.498, 0.6106], ["Ga", 0.3191, 0.0039, 0.485], ["O", 0.996, 0.9464, 0.1699], ["P", 0.9936, 0.2707, 0.242], ["P", 0.387, 0.3086, 0.8957], ["O", 0.6798, 0.4387, 0.9466], ["O", 0.3565, 0.2428, 0.4105], ["O", 0.9907, 0.2914, 0.53], ["N", 0.8526, 0.3622, 0.8856], ["P", 0.8758, 0.4992, 0.5641], ["O", 0.4142, 0.4952, 0.4659], ["P", 0.7632, 0.9361, 0.2732], ["O", 0.4328, 0.815, 0.1765], ["P", 0.8805, 0.8936, 0.1475], ["O", 0.4166, 0.1919, 0.8982], ["P", 0.376, 0.1511, 0.3195], ["P", 0.9112, 0.3067, 0.4385], ["N", 0.1399, 0.5935, 0.7359], ["O", 0.1075, 0.3829, 0.7213], ["O", 0.6491, 0.0558, 0.9169], ["N", 0.3296, 0.7763, 0.6131], ["P", 0.0807, 0.1021, 0.6891], ["P", 0.5329, 0.1012, 0.5829], ["O", 0.8501, 0.4128, 0.4729], ["O", 0.4743, 0.9563, 0.8893], ["O", 0.2736, 0.1306, 0.5406], ["O", 0.782, 0.0047, 0.3692], ["O", 0.5873, 0.3209, 0.0768], ["P", 0.4668, 0.5477, 0.5588], ["O", 0.9615, 0.4833, 0.0283], ["O", 0.4484, 0.0075, 0.5541], ["O", 0.4928, 0.3818, 0.9106], ["O", 0.0447, 0.3274, 0.9367], ["O", 0.8426, 0.0598, 0.5788], ["O", 0.7765, 0.5566, 0.5789], ["N", 0.9684, 0.3358, 0.3415], ["O", 0.4582, 0.2112, 0.5794], ["O", 0.5503, 0.5154, 0.0586], ["O", 0.344, 0.3334, 0.7889], ["O", 0.1811, 0.2385, 0.0751], ["P", 0.1864, 0.1948, 0.1782], ["P", 0.3469, 0.2277, 0.5292], ["P", 0.7336, 0.3715, 0.8537], ["N", 0.978, 0.1658, 0.7173], ["O", 0.8527, 0.85, 0.2587], ["O", 0.9456, 0.1663, 0.204], ["O", 0.6709, 0.2647, 0.8466], ["O", 0.3007, 0.1929, 0.2266], ["O", 0.9935, 0.3509, 0.152], ["Ga", 0.0799, 0.6197, 0.6147], ["P", 0.5802, 0.4041, 0.0051], ["P", 0.1856, 0.938, 0.7777], ["P", 0.1181, 0.4936, 0.7973], ["O", 0.2986, 0.3249, 0.5787], ["O", 0.4832, 0.1516, 0.2899], ["O", 0.7979, 0.9862, 0.168], ["O", 0.0213, 0.0478, 0.0023], ["O", 0.6017, 0.7108, 0.09], ["N", 0.3072, 0.8041, 0.0124], ["O", 0.4785, 0.7555, 0.7435], ["O", 0.1359, 0.7239, 0.5402], ["O", 0.8167, 0.2444, 0.6613], ["O", 0.1421, 0.9031, 0.0643], ["O", 0.1471, 0.4635, 0.1038], ["P", 0.0339, 0.4722, 0.1361], ["Ga", 0.6669, 0.1251, 0.7989], ["Ga", 0.3752, 0.0519, 0.8914], ["P", 0.4192, 0.7069, 0.6469], ["O", 0.2912, 0.9974, 0.7747], ["O", 0.6952, 0.6685, 0.758], ["O", 0.1651, 0.8566, 0.6839], ["O", 0.6364, 0.8544, 0.8953], ["N", 0.62, 0.1145, 0.5114], ["O", 0.7107, 0.4312, 0.7585], ["O", 0.3209, 0.047, 0.3507], ["P", 0.0696, 0.0004, 0.0907], ["Ga", 0.7512, 0.1081, 0.4751], ["O", 0.5311, 0.6352, 0.9128], ["O", 0.3202, 0.3404, 0.9823], ["Ga", 0.229, 0.3094, 0.6982], ["O", 0.0935, 0.0126, 0.7802], ["P", 0.5245, 0.6316, 0.0278], ["P", 0.2372, 0.8957, 0.9915], ["O", 0.7936, 0.0793, 0.7627], ["O", 0.9138, 0.4476, 0.662], ["O", 0.0111, 0.5526, 0.2144], ["O", 0.9639, 0.5774, 0.533]]}, "run_times": ["r²SCAN and HSE06 on the channel's crystal in our DFT code (8 atoms): 8 s on 16 vCPUs (Intel Xeon).", "melt, quench and vibrations of the glass with PET-MAD, 6 runs (115 atoms): 1,122 to 2,436 s each on 4 vCPUs (AMD EPYC, Intel Xeon).", "r²SCAN relaxation of the glass in our DFT code, 6 runs (115 atoms): 440 to 986 s each on 16 vCPUs (Intel Xeon).", "levels of the glass in our DFT code, once with HSE06 and twice with dielectric-dependent PBE0, 6 runs (115 atoms): 444 to 763 s each on 16 vCPUs (Intel Xeon).", "melt and quench of the insulator on the channel with PET-MAD, 10 runs (285 atoms): 775 to 1,311 s each on 16 vCPUs (AMD EPYC, Intel Xeon).", "r²SCAN relaxation of the stack in our DFT code, 10 runs (381 atoms): 299 to 1,140 s each on 16 vCPUs (Intel Xeon)."]}